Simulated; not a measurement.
{"formula": "LiLa2ThS5", "space_group": "Cmc2_1", "property": "relaxed structure and formation energy", "method": {"name": "r²SCAN", "program": "our DFT code", "known_error": "On compounds other than oxides and halides in our tests, it missed measured formation enthalpies by 0.06 eV per atom and volumes by 1.6% on average. Its competing phases and elements may have used any of our builds. Put on one zero, their energies agreed within 0.13 meV per atom in nine of ten, but about one magnetic run in fifty ended in another state."}, "notes": ["A learned potential took the relaxation's first steps, and DFT finished it. No distortion of lower symmetry was looked for, except any that an order of spins or orbitals brings, so the crystal may be unstable against one.", "The values with spin–orbit coupling rest on a further run, with no atom moved. All the others leave it out. In our tests on ThN and ThTe, the coupling raised the formation energy by 0.01 eV per atom in our DFT code, but by 0.06 and 0.03 in VASP.", "The hull is built from a list of measured and predicted phases of these elements, in the same method. Most of those were relaxed by a learned potential and then loosely by DFT, which in a few left the potential's cell as it was.", "In our tests the cohesive energies of Th to Cm missed by up to 1 eV per atom.", "The states at the Fermi level are averaged over about 0.1 eV.", "A label such as La1 counts that element's sites, in the structure's order.", "The formation energy is relative to bcc Li, double hcp La, fcc Th and orthorhombic S₈.", "Our list of phases has no other structure of this formula, so none was compared.", "Thorium has no stable isotope, so this crystal is radioactive."], "values": {"formation_energy_eV_per_atom": -2.23, "energy_above_hull_meV_per_atom": 60, "cohesive_energy_eV_per_atom": 5.58, "band_gap_eV": 0.0, "states_at_fermi_level_per_eV_per_atom": 0.19, "unenhanced_sommerfeld_coefficient_mJ_per_K2_per_mol_of_atoms": 0.44, "density_g_per_cm3": 5.39, "volume_Å3_per_atom": 23.19, "magnetic_order": "none", "formation_energy_with_spin_orbit_eV_per_atom": -2.229, "band_gap_with_spin_orbit_eV": 0.0, "states_at_fermi_level_with_spin_orbit_per_eV_per_atom": 0.19, "dimensions_of_bonding": 3, "is_polar": true, "nearest_neighbours_Å": {"Li–S": 2.35, "Th–S": 2.68, "La–S": 2.91}, "neighbours": {"Li": "4 S (2 at 2.35, 1 at 2.38 and 1 at 2.50 Å) [LiS₄, with angles of 93, 101, 117 and 119°]", "La1 and La2": "8 S at 2.91 to 3.22 Å", "Th": "6 S at 2.68 to 2.83 Å [ThS₆ octahedron, angles 83 to 100°]", "S1": "1 Li at 2.38 Å and 4 La (2 at 2.91 and 2 at 3.01 Å)", "S2": "1 Li at 2.50 Å, 1 Th at 2.80 Å and 4 La (2 at 3.09 and 2 at 3.19 Å)", "S3 and S4": "2 Th at 2.82 to 2.83 Å and 3 La at 2.98 to 3.17 Å", "S5": "2 Li at 2.35 Å (119° apart), 1 Th at 2.68 Å and 2 La at 3.01 and 3.22 Å"}, "shortest_distances_of_other_pairs_Å": {"Li–La": 3.7, "Li–Th": 3.76, "La–Th": 3.82}, "lowest_mixture_of_other_formulas": [{"formula": "La2ThS5", "space_group": "Pnma", "share_of_atoms": 0.667, "formation_energy_eV_per_atom": -2.481, "structure_is_from": "the Materials Project"}, {"formula": "Li2S", "space_group": "Fm-3m", "share_of_atoms": 0.167, "formation_energy_eV_per_atom": -1.511, "structure_is_from": "the Materials Project"}, {"formula": "LaS", "space_group": "Fm-3m", "share_of_atoms": 0.111, "formation_energy_eV_per_atom": -2.435, "structure_is_from": "the Materials Project"}, {"formula": "ThS", "space_group": "Fm-3m", "share_of_atoms": 0.056, "formation_energy_eV_per_atom": -2.041, "structure_is_from": "the Materials Project"}], "energy_above_that_mixture_meV_per_atom": 60}, "structure": {"cell": {"a": 4.052, "b": 16.874, "c": 12.211}, "sites": [["Li", "4a", 0, 0.0076, 0], ["La", "4a", 0, 0.3762, 0.1769], ["La", "4a", 0, 0.3883, 0.7885], ["Th", "4a", 0, 0.3054, 0.4744], ["S", "4a", 0, 0.0008, 0.6943], ["S", "4a", 0, 0.1398, 0.476], ["S", "4a", 0, 0.191, 0.1344], ["S", "4a", 0, 0.2073, 0.8132], ["S", "4a", 0, 0.4585, 0.415]], "relaxed_in": "r²SCAN", "before_relaxation": {"source": "a calculated one from the Alexandria database", "space_group": "Cmc2_1", "cell": {"a": 4.052, "b": 16.871, "c": 12.195}, "sites": [["Li", "4a", 0, 0.0094, 0], ["La", "4a", 0, 0.3761, 0.176], ["La", "4a", 0, 0.389, 0.7887], ["Th", "4a", 0, 0.3044, 0.4736], ["S", "4a", 0, 0.0012, 0.6951], ["S", "4a", 0, 0.1389, 0.4756], ["S", "4a", 0, 0.1898, 0.1337], ["S", "4a", 0, 0.2078, 0.812], ["S", "4a", 0, 0.4572, 0.4129]]}}, "notes_on_the_results": {"notes": ["Through its 4 S, Li shares edges with 4 La, and corners with 2 Li (Li–S–Li 119°), 4 La and 3 Th. Through its 8 S, La1 shares faces with 3 La and 1 Th, edges with 2 Li, 3 La and 2 Th, and corners with 2 Li, 4 La and 2 Th. Through its 8 S, La2 shares faces with 3 La, edges with 2 Li, 3 La and 3 Th, and corners with 2 Li, 4 La and 3 Th. Through its 6 S, Th shares a face with 1 La, edges with 5 La and 2 Th, and corners with 3 Li and 5 La.", "No lower state came from starting with parallel spins.", "Its electrons could fill whole bands, but these overlap the next by at least 1.23 eV."]}, "run_times": {"relaxation_and_ground_state": ["The learned potential PET-MAD, first guess at the structure, which DFT may not use (18 atoms): 15 s on 4 vCPUs (AMD EPYC).", "Our DFT code, r²SCAN single point, 2 runs (18 atoms): 53 s (96 k-points, light settings) and 87 s (24 k-points, spin-polarised) on 4 vCPUs (Intel Xeon).", "Our DFT code, r²SCAN single point, 3 runs (18 atoms): from 17 s (192 k-points) to 29 s (96 k-points, spin-polarised, light settings) on 16 vCPUs (Intel Xeon), summing to 70 s.", "Our DFT code, r²SCAN relaxation (18 atoms, 120 k-points, 8 steps): 64 s on 16 vCPUs (Intel Xeon).", "Our DFT code, r²SCAN single point with band energies (18 atoms, 120 k-points, bands at 122 k-points): 76 s on 16 vCPUs (Intel Xeon).", "Our DFT code, r²SCAN single point with density of states (18 atoms, 81 k-points, 648-point k-mesh for the density of states): 36 s on 16 vCPUs (Intel Xeon).", "Our DFT code, r²SCAN+SOC single point with density of states (18 atoms, 81 k-points, 648-point k-mesh for the density of states): 3.3 min on 16 vCPUs (Intel Xeon).", "Together these used 2.1 vCPU-hours."]}}